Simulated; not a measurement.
{"formula": "K2NaGaP2", "space_group": "Ibam", "property": "surface energy and band edges", "of": {"face": "(0 1 1)", "termination": "P, with K at 0.47 Å beneath it as cut"}, "method": {"name": "r²SCAN+rVV10 on a slab, with HSE06 for the band edges that are marked so", "program": "dft", "known_error": "In our tests on ten faces, ionisation energies were on average 0.4 eV off in HSE06 and 0.8 in r²SCAN, and up to 1.1 and 1.7 too low (MgO), and seven faces' affinities 0.3 and 0.4 eV off on average, and up to 0.9 and 1.2; the surface energy is untested."}, "notes": ["The band edges are the crystal's own, and leave out the face's states in the gap.", "The cut breaks 7.8 K–P (3.41 Å), 3.9 Ga–P (2.45 Å) and 3.9 Na–P (2.85 Å) bonds per nm², for the two new faces together.", "The slab is bare and stoichiometric. A learned potential (PET-OMat) chose its cut and starting positions, from which r²SCAN+rVV10 relaxed it, with its middle held. A reconstruction may have been missed.", "The remaining notes are on the crystal's structure and ground state.", "The gap in r²SCAN+rVV10 is typically 20 to 30% too narrow, by our tests."], "values": {"surface_energy_J_per_m2": 0.54, "ionisation_energy_eV": 3.97, "electron_affinity_eV": 2.15, "ionisation_energy_hse06_eV": 4.18, "electron_affinity_hse06_eV": 1.93, "gap_at_face_eV": 1.6, "filled_surface_states_above_valence_top_eV": 0.21, "tensile_surface_stress_averaged_over_directions_N_per_m": 0.2, "outer_atoms_move_out_from_slab_middle_A": {"P": -0.2}}, "structure": {"cell": {"a": 6.54, "b": 14.387, "c": 6.35}, "sites": [["K", "8j", 0.2407, 0.1741, 0], ["Na", "4a", 0, 0, 0.25], ["Ga", "4b", 0.5, 0, 0.25], ["P", "8j", 0.2, 0.4075, 0]], "relaxed_in": "r²SCAN+rVV10", "starting_structure": "a measured one from the Crystallography Open Database", "slab": {"atoms": 36, "thickness_A": 17.4, "surface_cell": {"a": 6.54, "b": 8.52, "gamma": 112.6}}}, "ground_state": {"method": "r²SCAN+rVV10", "program": "dft", "energy_above_hull_meV_per_atom": 0, "magnetic_order": "none"}, "run_times": {"this_property": ["The learned potential PET-OMat, first guess at the structure, which DFT may not use (12 atoms): 10 s on 4 vCPUs (AMD EPYC).", "The learned potential PET-OMat, screening and relaxations of candidate slabs, 3 runs (at most 128 atoms): from 43 s (1 face) to 3.8 min (13 faces) on 16 vCPUs (AMD EPYC), summing to 5.9 min.", "r²SCAN+rVV10 relaxation in a fixed cell (24 atoms, 9 k-points, cell with vacuum, 3 steps): 15 s on 4 vCPUs (Intel Xeon 6975P-C).", "r²SCAN+rVV10 single point, 2 runs: 8 s (12 atoms, 4×4×4 k-mesh) and 33 s (24 atoms, 16 k-points, cell with vacuum) on 4 vCPUs (Intel Xeon 6975P-C).", "r²SCAN+rVV10 relaxation in a fixed cell, 5 runs (cell with vacuum): from 12 s (36 atoms, 9 k-points, 2 steps) to 28 s (60 atoms, 4 k-points, 4 steps) on 16 vCPUs (AMD EPYC), summing to 96 s.", "r²SCAN+rVV10 single point, 6 runs (cell with vacuum): from 8 s (24 atoms, 12 k-points) to 25 s (60 atoms, 9 k-points) on 16 vCPUs (AMD EPYC), summing to 93 s.", "r²SCAN+rVV10 single point, 4 runs: from 11 s (12 atoms, 54 k-points) to 22 s (24 atoms, 4 k-points, cell with vacuum) on 4 vCPUs (AMD EPYC), summing to 65 s.", "r²SCAN+rVV10 single point with band energies, 3 runs (cell with vacuum): from 32 s (36 atoms, 16 k-points, bands at 16 k-points) to 62 s (60 atoms, 9 k-points, bands at 20 k-points) on 16 vCPUs (AMD EPYC), summing to 2.2 min.", "r²SCAN+rVV10 single point with band energies (12 atoms, 32 k-points, bands at 1 k-point): 8 s on 4 vCPUs (AMD EPYC).", "HSE06 single point with band energies (12 atoms, 32 k-points, bands at 5 k-points): 15 s on 16 vCPUs (AMD EPYC).", "HSE06 single point, 3 runs (4 k-points, cell with vacuum): from 19 s (24 atoms) to 45 s (36 atoms) on 16 vCPUs (AMD EPYC), summing to 87 s.", "Together these used 3.6 vCPU-hours.", "These runs were for 3 cuts of its faces together."]}}